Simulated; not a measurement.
{"formula": "C11H14N4O7", "space_group": "P-1", "property": "Bader charges", "method": {"name": "r²SCAN+rVV10, with Bader's analysis of the density", "program": "our DFT code", "known_error": "In our tests on over 100 crystals, our DFT code's and VASP's mean charges of an element differed by 0.01 e in the median, and by about 0.3 e at most, in perchlorates, where our DFT code's match a calculation with all the electrons."}, "notes": ["Sites are numbered by element in the order of the structure's list, and are given only where an element's atoms differ by 0.05 e or more.", "A Bader charge is not an oxidation state: in a salt it's usually smaller, and in an alloy it also counts how the atoms share the space.", "Our own script averages the atoms' charges, and gives any maximum of the density on a bond between two like atoms of a non-metal or metalloid to those atoms.", "The remaining notes are on the crystal's structure and ground state.", "In a crystal of molecules, the gap in r²SCAN+rVV10 was typically 35 to 45% narrower than by G₀W₀ in our tests."], "values": {"mean_charges_e": {"C": 0.23, "H": 0.13, "O": -0.6, "N": -0.02}, "charges_of_unlike_sites_e": {"C1": 0.27, "C2": 0.02, "C3": 0.28, "C4": 0.25, "C5": 0.03, "C6": 1.05, "C7": 0.02, "C8": 0.31, "C9": 0.24, "C10": 0.04, "C11": 0.01, "H1": 0.48, "H2": 0.06, "H3": 0.05, "H4": 0.52, "H5": 0.09, "H6": 0.04, "H7": 0.02, "H8": -0.01, "H9": 0.16, "H10": 0.07, "H11": 0.03, "H12": 0.17, "H13": 0.03, "H14": 0.05, "O1": -0.52, "O2": -0.47, "O3": -1.21, "O4": -0.47, "O5": -0.5, "O6": -0.51, "O7": -0.5, "N1": -1.1, "N2": 0.34, "N3": 0.32, "N4": 0.36}, "mean_basin_volumes_Å3": {"C": 8.4, "H": 5.6, "O": 16.0, "N": 7.7}}, "structure": {"cell": {"a": 6.55, "b": 9.177, "c": 11.677, "alpha": 104.35, "beta": 94.38, "gamma": 110.31}, "sites": [["C", "2i", 0.053, 0.2684, 0.0973], ["C", "2i", 0.1289, 0.8649, 0.9997], ["C", "2i", 0.211, 0.6004, 0.8384], ["C", "2i", 0.2129, 0.9057, 0.5183], ["C", "2i", 0.2415, 0.9743, 0.4253], ["C", "2i", 0.2364, 0.9992, 0.643], ["C", "2i", 0.2914, 0.7984, 0.0455], ["C", "2i", 0.3089, 0.1415, 0.4494], ["C", "2i", 0.3183, 0.1736, 0.6577], ["C", "2i", 0.3544, 0.2433, 0.5665], ["C", "2i", 0.3881, 0.7262, 0.9416], ["H", "2i", 0.0763, 0.4256, 0.2656], ["H", "2i", 0.0538, 0.9141, 0.072], ["H", "2i", 0.1418, 0.3695, 0.0638], ["H", "2i", 0.1176, 0.7567, 0.7614], ["H", "2i", 0.1719, 0.2261, 0.134], ["H", "2i", 0.1189, 0.4923, 0.8636], ["H", "2i", 0.2145, 0.9636, 0.9625], ["H", "2i", 0.2049, 0.7049, 0.0873], ["H", "2i", 0.212, 0.8981, 0.3339], ["H", "2i", 0.2812, 0.5642, 0.7596], ["H", "2i", 0.4244, 0.8941, 0.115], ["H", "2i", 0.4145, 0.3741, 0.5843], ["H", "2i", 0.4905, 0.8234, 0.9082], ["H", "2i", 0.4942, 0.6679, 0.9701], ["O", "2i", 0.0916, 0.6539, 0.3792], ["O", "2i", 0.1865, 0.671, 0.5654], ["O", "2i", 0.1932, 0.9419, 0.7278], ["O", "2i", 0.2228, 0.249, 0.8418], ["O", "2i", 0.336, 0.123, 0.2531], ["O", "2i", 0.3514, 0.3527, 0.3699], ["O", "2i", 0.4715, 0.5917, 0.1936], ["N", "2i", 0.0452, 0.6652, 0.8003], ["N", "2i", 0.1577, 0.7322, 0.4865], ["N", "2i", 0.3341, 0.2101, 0.3513], ["N", "2i", 0.3599, 0.2839, 0.7773]], "relaxed_in": "r²SCAN+rVV10", "starting_structure": "a measured one from the Crystallography Open Database"}, "ground_state": {"method": "r²SCAN+rVV10", "program": "our DFT code", "energy_above_hull_meV_per_atom": 456, "magnetic_order": "none"}, "notes_on_the_results": {"notes": ["The remaining notes are on the crystal's structure and ground state.", "Its volume ends 8% smaller than in the measured structure from which it began. The calculation leaves out thermal and zero-point expansion."]}, "run_times": {"this_property": ["Our DFT code, r²SCAN+rVV10 single point with Bader charges (72 atoms, 72 k-points): 55 s on 16 vCPUs (Intel Xeon)."]}}